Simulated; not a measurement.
{"formula": "Al2Ge2O7", "space_group": "C2/m", "property": "point defect", "of": {"defect": "Ge vacancy"}, "method": {"name": "r²SCAN supercell at one k-point, searched from several starting structures in PBEsol, corrected for its size, and set against HSE06's band edges", "program": "VASP 6.6.1, with our DFT code for the band edges and the permittivity, and pydefect 0.10.1 for the correction"}, "notes": ["The remaining notes are on the crystal's structure and ground state.", "The gap in r²SCAN is typically 20 to 30% too narrow, by our tests."], "caution": "Some of these results are doubtful; see the notes after them.", "values": {"stable_charges": null, "transition_levels": null, "formation_energy_with_fermi_level_at_valence_band_top_eV": null, "formation_energy_with_fermi_level_in_mid_gap_eV": null}, "structure": {"cell": {"a": 5.969, "b": 8.294, "c": 4.853, "beta": 102.15}, "sites": [["Al", "4g", 0, 0.3116, 0], ["Ge", "4i", 0.25, 0, 0.39], ["O", "2c", 0, 0, 0.5], ["O", "4i", 0.43, 0, 0.7416], ["O", "8j", 0.2336, 0.1797, 0.1958]], "relaxed_in": "r²SCAN", "starting_structure": "a calculated one from the Open Quantum Materials Database"}, "ground_state": {"method": "r²SCAN", "program": "our DFT code", "energy_above_hull_meV_per_atom": 123, "magnetic_order": "none"}, "notes_on_the_results": {"notes": ["By its imaginary polar vibration the perfect crystal would distort at 0 K, and these numbers are for the undistorted form.", "Charges from +2 to −4 were calculated, in a supercell of 66 atoms whose images lie 9.6 Å apart. There, at one mean-value k-point, away from Γ, VASP relaxed 16 defect structures with PBEsol, and then, with r²SCAN, the best at each charge that the defect held. A relaxation stops, often at its first step in the second functional, once it is predicted to gain under 4 meV more in the first or 8 meV in the second, and that gain is counted. One that runs out of steps may have up to 50 meV left. The size correction (after Kumagai and Oba) uses a static permittivity taken as 13 to 165 by axis. In our DFT code's perturbation theory with r²SCAN a polar vibration is imaginary, at 85i cm⁻¹, so the crystal has no static permittivity of its own, and that vibration is taken as real and very soft.", "The band edges are HSE06's, by our DFT code, 5.7 eV apart. Aligned by the mean electrostatic potential, HSE06's valence-band top lies 0.85 eV below r²SCAN's, and its conduction-band bottom 0.24 eV above r²SCAN's, whose gap is 4.60 eV with the supercell's settings. Unless it is said below, a deep level stays put while those edges move, so its depth changes by that edge's shift.", "The defect's levels aren't settled, since at a charge of −2 and −4 the whole cell rearranged. Started from the same rearrangement, the perfect supercell falls by 2.24 eV in PBEsol, so at the search's rough settings the crystal itself isn't stable.", "These further numbers aren't settled. States at a charge of −2 and −4 aren't counted, since the whole cell rearranged. If they are counted, then by r²SCAN's own states, at −2 and −4, (−2/−4) lies 2.60 eV above the valence-band top. A rearranged cell's energy may include the 2.24 eV that the perfect supercell gains too. The formation energy in mid-gap is then 2.11 eV, under the conditions of growth that favour the defect most.", "The remaining notes are on the crystal's structure and ground state.", "Another structure of this formula, a measured one (COD 1001676) in space group C2/c, lies 95 meV per atom below the crystal."], "on_the_method": {"known_error": "This sort of defect wasn't checked systematically, but donors' levels deeper than 0.1 eV were 0.4 eV from measured ones on average, and anion vacancies' 0.6 eV; formation energies were 0.5 eV off for Schottky and Frenkel pairs, nearly all in halides, and a like calculation of neutral oxygen vacancies was 0.8 eV off."}}, "run_times": {"this_property": ["Our DFT code, r²SCAN single point (11 atoms, 80 k-points): 6 s on 4 vCPUs (Intel Xeon).", "Our DFT code, HSE06 single point with band energies (11 atoms, 48 k-points, bands at 2 k-points): 25 s on 16 vCPUs (AMD EPYC).", "Our DFT code, r²SCAN single point with band energies (11 atoms, 180 k-points, bands at 4 k-points): 8 s on 4 vCPUs (Intel Xeon).", "Our DFT code, r²SCAN DFPT Γ-point phonons, permittivity and Born charges with their ground state (11 atoms, 80 k-points, further k-points of its own for the field's response): 19 s on 16 vCPUs (AMD EPYC).", "pydefect, finite-size charge corrections, 17 runs: 2 to 3 s each on 4 vCPUs (AMD EPYC), summing to 44 s.", "Its runs, timed or not, include those on the perfect crystal, and any on an element, but not those behind its hull of competing phases."]}}